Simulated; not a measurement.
{"formula": "BaPdInSi2", "space_group": "I4mm", "property": "Bader charges", "method": {"name": "r²SCAN, with Bader's analysis of the density", "program": "our DFT code", "known_error": "In our tests on over 100 crystals, our DFT code's and VASP's mean charges of an element differed by 0.01 e in the median, and by about 0.3 e at most, in perchlorates, where our DFT code's match a calculation with all the electrons."}, "notes": ["A Bader charge is not an oxidation state: in a salt it's usually smaller, and in an alloy it also counts how the atoms share the space.", "Our own script averages the atoms' charges, and gives any maximum of the density on a bond between two like atoms of a non-metal or metalloid to those atoms.", "Electrons between the atoms, as in an electride, count as an atom's unless the density has a maximum there."], "structure": {"cell": {"a": 4.579, "c": 10.737}, "sites": [["Ba", "2a", 0, 0, 0], ["Pd", "2a", 0, 0, 0.3446], ["In", "2a", 0, 0, 0.6068], ["Si", "4b", 0, 0.5, 0.2574]], "relaxed_in": "r²SCAN", "starting_structure": "a calculated one from the Open Quantum Materials Database"}, "values": {"mean_charges_e": {"Ba": 1.23, "Pd": -0.95, "In": 0.02, "Si": -0.15}, "mean_basin_volumes_Å3": {"Ba": 25.3, "Pd": 22.7, "In": 23.5, "Si": 20.5}}, "ground_state": {"method": "r²SCAN", "program": "our DFT code", "energy_above_hull_meV_per_atom": 116, "magnetic_order": "none"}, "run_times": {"this_property": ["Our DFT code, r²SCAN single point with Bader charges (5 atoms, 864 k-points): 30 s on 4 vCPUs (Intel Xeon)."]}}